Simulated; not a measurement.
{"defect": "N in place of O", "place": "9.1 Å from the electrode's outer plane at interface 2, in the orthorhombic Hf₀.₅Zr₀.₅O₂", "stack": "orthorhombic Hf₀.₅Zr₀.₅O₂ between W(001) electrodes with 6.0 more O per nm²", "series": ["N in place of O, in a stack of orthorhombic Hf₀.₅Zr₀.₅O₂ between W(001) electrodes with 6.0 more O per nm², by its depth", "Impurities in place of O in the middle of the oxide, in a stack of orthorhombic Hf₀.₅Zr₀.₅O₂ between W(001) electrodes with 6.0 more O per nm², by the element", "N in place of O in the middle of the oxide, for orthorhombic Hf₀.₅Zr₀.₅O₂ between electrodes, by the electrode"], "model": "The clean cell has 274 atoms and an area of 133 Å², with sides of 11.4 and 11.7 Å. It repeats the electrode and the oxide with no vacuum, so it's a shorted capacitor with two interfaces, whose outer planes of metal are 18.6 Å apart. The electrode is 6 atomic planes of bcc W(001). It's strained by +3.0% and −1.2% in the plane, to fit the oxide, which has r²SCAN's lattice. The oxide has 8 O atoms beyond its formula for each interface. Its interior is polarised across the layers, from interface 2 towards interface 1, and its planes of Hf and Zr alternate. From interface 1 to 2, its planes of 10 cations have 18, 20, 20, 20, 20, 20 and 18 O atoms before, between and after them. The learned potential PET-MAD annealed its faces from 2200 K, with springs that kept the electrode whole and the layers from mixing. r²SCAN took the lowest of 3 such stacks, tried 14 local disturbances on it (none of the last round lowered it by over 0.06 eV), and relaxed its atoms and period. It is one model, and a real interface has many structures. ", "method": "Plane-wave PAW DFT, with waves that fade out about a cutoff of 510 eV and end at 561, a shifted 2×2×1 k-mesh and 0.2 eV of Gaussian smearing, extrapolated to none. The meta-GGA r²SCAN and the screened hybrid HSE06 each relaxed all the atoms, and the meta-GGA LAK is a single point on r²SCAN's structures. Each functional's last run had a search for lower electronic states, and a free spin unless a note says otherwise. A hybrid gives the oxide the widest gap of these, and is the least suited to the metal. The learned potential PET-MAD relaxed 13 starts at this site. r²SCAN relaxed 3 of the resulting forms, and then the lowest with its ions moved as for a higher and a lower charge. HSE06 began from r²SCAN's lowest, from any near rival of another charge, and with those moves if a level lay near the Fermi level. Before r²SCAN's lowest form was chosen, another learned potential relaxed 64 distortions of the best so far, which gave no new form to try. The lattice is the clean stack's. Every formation energy includes r²SCAN's step to a 4×4×1 mesh, which is −0.00 eV. The oxide's band edges are its bulk's in the same functional, lined up by the potential at its inner atoms. The cell is neutral, so any charge on the defect comes from the electrodes, whose Fermi level sets it. Every value is for this cell's 7.5 × 10¹³ defects per cm², with no correction to a lone defect. Inside the oxide that density favours smaller charges, lowers a positive defect's levels and raises a negative one's. No value has vibrations or temperature.", "known_errors": "Against 10 measured barriers for electrons, in stacks with stoichiometric interfaces, HSE06 was 1.34 eV off on average (42% of their size), mostly too low. That failed our check, as it did no better between like cases than predicting no change. Against 8 measured barriers for electrons, in stacks with oxidised interfaces, HSE06 was 0.80 eV off on average (25% of their size), mostly too low. That failed our check, as it did no better between like cases than predicting no change. A defect's shift of the barrier had the measured sign in 9 of 9 cases in HSE06, as a median over sites, though 7 of those medians were under 0.1 eV. No formation energy or size of a shift was checked. Where this model's barriers differ from a real gate's, a defect inside the oxide can take another charge there, and its energy differs by about its charge times that. In r²SCAN, doubling the cell's area (at one k-point) lowered the formation energies of charged defects inside the oxide by 0.07 to 0.21 eV in HfO₂ (four cases, averaging 3.5% of their mean size) and by 0.4 to 0.5 eV in SiO₂ (three, 23%). It moved two in amorphous Al₂O₃ by −0.1 and +0.7 eV, the second of which had rebuilt the small cell's glass, and two at an interface by up to 0.06 eV. A harder search, from other random starts, agreed within 0.02 eV in 22 of 23 sampled cases, and lowered one O vacancy in a glass by 1.4 eV (23%). Both used only PET-MAD. Further starts from another learned potential lowered 5 of 50 cases by over 0.1 eV, by a median of 0.4 eV (19%) and up to 4.8, and the method says whether this case had those. No search annealed, so a lower form can still be missed, above all in a glass.", "conventions": "A formation energy exchanges atoms with N₂ molecules and O₂ molecules. Edges and peaks count from the Fermi level, and the near atoms' places from the defect, with z rising through the oxide from interface 1 to 2. The barrier runs from the Fermi level to the oxide's conduction edge, and HSE06's is for its own relaxed stack. The bands' shift fades towards a far electrode because the two are shorted. A peak is one in the density of Kohn–Sham states on the oxide's atoms near the defect, between −5 and +2.8 eV, and isn't a charge transition level. An orbital of both spins that lay wholly on those atoms would count as two states. The defect's charge state counts from the clean site, and is inferred from the count of electrons, the spin and the electrode's gain of Bader electrons, where those agree. Other charge states are given if they were found within 0.7 eV in r²SCAN, or 0.35 in HSE06. The electrode's gain is a tenth to four fifths of the charge, since the oxide's polarisation offsets part of it, and its outer layer can take part.", "the_site_in_the_clean_stack_in_r²SCAN": [{"atom": "O174", "bonds_angstrom": ["Hf 2.04", "Zr 2.13", "Hf 2.16"], "bader_charge": -1.36}], "formation_energy_eV": {"HSE06": 3.81, "LAK": 3.86, "r²SCAN": 3.79}, "inferred_charge_state": {"HSE06": "−1", "LAK": "−1", "r²SCAN": "−1"}, "electron_barrier_of_the_clean_interface_eV": {"HSE06": 2.02, "LAK": 1.74, "r²SCAN": 1.69}, "agreement_of_the_functionals": {"formation_energy": "the same sign in all, with a spread of 0.07 eV, or 2% of its mean size"}, "relaxed_structure": {"HSE06": {"bonds_angstrom": {"N275": {"Zr154": 2.03, "Hf185": 2.05, "Hf184": 2.13, "Zr155": 2.62}}, "largest_move_of_a_host_atom_angstrom": {"within 5 Å": 0.19, "beyond": 0.21}, "near_atoms_angstrom": {"N275": [0.0, 0.0, 0.0], "Zr154": [-1.32, -0.15, -1.54], "Hf185": [0.83, -1.61, 0.95], "Hf184": [-0.35, 1.88, 0.95], "Zr155": [2.02, 0.93, -1.38], "O175": [1.59, 2.07, 0.29], "O160": [-2.06, 1.63, -0.31], "O143": [0.32, 0.96, -2.48], "O163": [2.59, -0.74, -0.29], "O173": [-0.9, -2.67, 0.17], "O203": [0.32, 0.98, 2.72], "O144": [-0.42, -1.75, -2.48], "O164": [-2.92, -0.87, -0.32], "O204": [-0.34, -1.65, 2.7], "O190": [-2.1, 1.38, 2.23], "O194": [2.37, -0.91, 2.24], "O167": [1.54, -3.19, -0.29]}}, "r²SCAN": {"bonds_angstrom": {"N275": {"Hf185": 2.04, "Zr154": 2.05, "Hf184": 2.13, "Zr155": 2.65}}, "largest_move_of_a_host_atom_angstrom": {"within 5 Å": 0.18, "beyond": 0.09}}}, "other_minima_without_the_electronic_search": {"r²SCAN": [{"eV_higher": 3.29, "bonded_to": "two Hf, one O and one Zr"}]}, "electrons": {"HSE06": {"oxide_edges_nearest_the_defect_in_the_clean_stack_eV": {"valence": -3.72, "conduction": 1.84}, "those_edges_as_the_layer_of_defects_shifts_them_eV": {"valence": -3.59, "conduction": 1.98}, "peaks_that_it_adds_in_that_gap": [{"eV": -3.39, "state": "filled", "states_on_the_near_atoms": 2.5, "mostly_on": ["N275"]}, {"eV": -2.81, "state": "filled", "states_on_the_near_atoms": 1.8, "mostly_on": ["N275"]}], "bader_electrons_gained_by_the_electrode": -0.43, "bader_charges": {"N275": -1.74, "Zr154": 2.66, "Hf185": 2.72, "Hf184": 2.73, "Zr155": 2.73}, "their_changes_from_the_clean_stack": {"Zr154": -0.08, "Hf185": -0.06, "Hf184": -0.05, "Zr155": -0.01}, "spin_on_the_near_atoms_muB": 0.0, "shift_of_the_oxide's_bands_eV_by_distance_from_that_interface": {"4 Å": 0.08, "6 Å": 0.12, "9 Å": 0.14, "12 Å": 0.14, "15 Å": 0.08}}, "LAK": {"oxide_edges_nearest_the_defect_in_the_clean_stack_eV": {"valence": -3.07, "conduction": 1.51}, "those_edges_as_the_layer_of_defects_shifts_them_eV": {"valence": -2.89, "conduction": 1.69}, "peaks_that_it_adds_in_that_gap": [{"eV": -2.76, "state": "filled", "states_on_the_near_atoms": 2.3, "mostly_on": ["N275"]}, {"eV": -2.22, "state": "filled", "states_on_the_near_atoms": 1.8, "mostly_on": ["N275", "O175"]}], "bader_electrons_gained_by_the_electrode": -0.41, "bader_charges": {"N275": -1.75, "Hf185": 2.73, "Zr154": 2.65, "Hf184": 2.74, "Zr155": 2.72}, "their_changes_from_the_clean_stack": {"Hf185": -0.06, "Zr154": -0.08, "Hf184": -0.05, "Zr155": -0.01}, "spin_on_the_near_atoms_muB": 0.0, "shift_of_the_oxide's_bands_eV_by_distance_from_that_interface": {"4 Å": 0.11, "6 Å": 0.14, "9 Å": 0.18, "12 Å": 0.18, "15 Å": 0.1}}, "r²SCAN": {"oxide_edges_nearest_the_defect_in_the_clean_stack_eV": {"valence": -2.98, "conduction": 1.47}, "those_edges_as_the_layer_of_defects_shifts_them_eV": {"valence": -2.81, "conduction": 1.65}, "peaks_that_it_adds_in_that_gap": [{"eV": -2.16, "state": "filled", "states_on_the_near_atoms": 1.8, "mostly_on": ["N275", "O175"]}], "bader_electrons_gained_by_the_electrode": -0.39, "bader_charges": {"N275": -1.71, "Hf185": 2.67, "Zr154": 2.62, "Hf184": 2.69, "Zr155": 2.68}, "their_changes_from_the_clean_stack": {"Hf185": -0.06, "Zr154": -0.07, "Hf184": -0.05, "Zr155": -0.01}, "spin_on_the_near_atoms_muB": 0.0, "shift_of_the_oxide's_bands_eV_by_distance_from_that_interface": {"4 Å": 0.11, "6 Å": 0.14, "9 Å": 0.17, "12 Å": 0.17, "15 Å": 0.09}}}, "run_times": ["search of the defect's forms with the learned potential PET-MAD (274 atoms): 139 s on 16 vCPUs (AMD EPYC).", "relaxation with r²SCAN, 6 runs (274 atoms): 97 to 831 s each on 32 vCPUs (AMD EPYC, Intel Xeon).", "single point with r²SCAN, 4 runs (274 atoms): 347 to 1,102 s each on 32 vCPUs (AMD EPYC, Intel Xeon).", "relaxations with a learned potential, and not DFT (274 atoms): 13 s on one shared H100.", "single point with HSE06, 2 runs (274 atoms): 232 to 322 s each on one H200.", "relaxation with HSE06, 2 runs (274 atoms): 59 to 86 s each on one H100.", "single point with HSE06 (274 atoms): 273 s on one H100.", "single point with LAK, 2 runs (274 atoms): 2,249 to 4,591 s each on 32 vCPUs (AMD EPYC)."]}